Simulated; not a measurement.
{"formula": "Cr6GaAl", "space_group": "Pm-3", "property": "relaxed structure and formation energy", "method": {"name": "r²SCAN", "program": "dft", "known_error": "On magnetic metals in our tests, it missed measured formation enthalpies by 0.08 eV per atom and volumes by 2% on average. Its competing phases and elements may have used any of our builds. Put on one zero, their energies agreed within 0.13 meV per atom in nine of ten, but about one magnetic run in fifty ended in another state."}, "notes": ["A learned potential took the relaxation's first steps, and DFT finished it. No distortion of lower symmetry was looked for, except any that an order of spins or orbitals brings, so the crystal may be unstable against one.", "The hull is built from a list of measured and predicted phases of these elements, in the same method. Most of those were relaxed by a learned potential and then loosely by DFT, which in a few left the potential's cell as it was.", "In our tests the cohesive energies of 22 transition metals missed by 0.4 eV per atom on average, and a compound carries its elements' errors in proportion.", "The states at the Fermi level are averaged over about 0.1 eV.", "Our list of phases has no other structure of this formula, so none was compared.", "r²SCAN puts the magnetic metals Cr, Fe and Co too low in energy beside many of their compounds, so one that has been made can seem unstable, most of all where that element is among its competing phases. In our tests, the formation energies of CoSb, Co₂P, Zr₂Co, HfCo₂, FeGe, FeSi and Cr₃Si lay about 0.1 to 0.2 eV per atom above measured ones, but those of Pt's alloys with Cr or Fe (CrPt₃, FePt, FePt₃ and Fe₃Pt) lay about as far below.", "r²SCAN can give a metal moments that are too large, or that the real one lacks, and can choose the wrong order.", "r²SCAN's large moments on Cr made several metals' volumes over 5% too large in our tests."], "caution": "Some of these results are doubtful; see the notes after them.", "structure": {"cell": {"a": 4.869}, "sites": [["Cr", "6f", 0.2503, 0, 0.5], ["Ga", "1a", 0, 0, 0], ["Al", "1b", 0.5, 0.5, 0.5]], "relaxed_in": "r²SCAN", "before_relaxation": {"source": "a guess, made by putting other elements into another crystal's structure, and relaxing or resizing it with learned potentials", "space_group": "Pm-3", "cell": {"a": 4.604}, "sites": [["Cr", "6f", 0.2473, 0, 0.5], ["Ga", "1a", 0, 0, 0], ["Al", "1b", 0.5, 0.5, 0.5]]}}, "values": {"formation_energy_eV_per_atom": 0.001, "energy_above_hull_meV_per_atom": 106, "cohesive_energy_eV_per_atom": 3.42, "band_gap_eV": 0.0, "states_at_fermi_level_per_eV_per_atom": 0.38, "unenhanced_sommerfeld_coefficient_mJ_per_K2_per_mol_of_atoms": 0.89, "density_g_per_cm3": 5.88, "volume_Å3_per_atom": 14.43, "magnetic_order": "antiferromagnetic", "kind_of_order_is_decided_in_this_method": true, "net_moment_μB_per_formula_unit": 0.0, "dimensions_of_bonding": 3, "is_polar": false, "nearest_neighbours_Å": {"Cr–Cr": 2.43, "Cr–Al": 2.72, "Cr–Ga": 2.72}, "neighbours": {"Cr": "10 Cr (1 at 2.43, 1 at 2.44 and 8 at 2.98 Å), 2 Al at 2.72 Å and 2 Ga at 2.72 Å", "Ga": "12 Cr at 2.72 Å [icosahedron]", "Al": "12 Cr at 2.72 Å [icosahedron]"}, "lowest_mixture_of_other_formulas": [{"formula": "Cr4Al", "space_group": "I4/m", "share_of_atoms": 0.625, "formation_energy_eV_per_atom": -0.113, "structure_is_from": "Alexandria"}, {"formula": "Cr4Ga", "space_group": "I4/m", "share_of_atoms": 0.208, "formation_energy_eV_per_atom": -0.062, "structure_is_from": "Alexandria"}, {"formula": "CrGa", "space_group": "P4/mmm", "share_of_atoms": 0.167, "formation_energy_eV_per_atom": -0.126, "structure_is_by_analogy": true}], "energy_above_that_mixture_meV_per_atom": 106}, "notes_on_the_results": {"notes": ["The formation energy is relative to antiferromagnetic bcc Cr, α-Ga and fcc Al.", "In its magnetic order, a distortion strains the crystal by up to 0.4% and shifts atoms by up to 0.09 Å, which is averaged out in the structure that is given."]}, "run_times": {"relaxation_and_ground_state": ["The learned potential PET-OMat, first guess at the structure, which DFT may not use (8 atoms): 9 s on 4 vCPUs (AMD EPYC).", "r²SCAN single point, 16 runs (8 atoms): from 7 s (5×5×5 k-mesh, spin-polarised) to 28 s (432 k-points, spin-polarised, light settings) on 4 vCPUs (AMD EPYC), summing to 4.2 min.", "r²SCAN single point, 15 runs (spin-polarised): from 8 s (16 atoms, 6×6×6 k-mesh, light settings) to 15 s (16 atoms, 216 k-points, light settings) on 16 vCPUs (AMD EPYC), summing to 2.9 min.", "r²SCAN relaxation, 2 runs (8 atoms, 432 k-points): 7 s (2 steps) and 13 s (6 steps) on 4 vCPUs (AMD EPYC).", "r²SCAN relaxation, 6 runs (spin-polarised): from 11 s (8 atoms, 432 k-points, 2 steps) to 29 s (8 atoms, 432 k-points, 11 steps) on 16 vCPUs (AMD EPYC), summing to 1.9 min.", "r²SCAN single point with band energies (8 atoms, 686 k-points, bands at 342 k-points, spin-polarised): 22 s on 16 vCPUs (AMD EPYC).", "Together these used 1.7 vCPU-hours."]}}